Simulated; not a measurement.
{"formula": "K2Cu2ThS4", "space_group": "C2/m", "property": "effective masses", "method": {"name": "r²SCAN without spin–orbit coupling or phonons, as the bare bands' conductivity masses, averaged over each edge's carriers at 300 K", "program": "The DFT code and BoltzTraP2 26.3.1", "known_error": "We have no test on the bands of thorium, whose masses depend strongly on the functional."}, "notes": ["A carrier's mass is the harmonic mean over directions.", "The distance to the next band is the least at one k-point, among the states within 0.1 eV of the edge.", "Values are capped at 50 mₑ. A heavier mass is only rough, and the interpolation's noise can make it far too light.", "In reality an actinide's 5f bands are much changed by spin–orbit coupling and by correlation, which are left out, so the figures for any edge that is made of them are only a rough guide.", "The remaining notes are on the crystal's structure and ground state.", "r²SCAN puts Cu's and Ag's filled d levels too high, so such a compound's gap is typically 0.6 to 1.1 eV too narrow, and can close."], "structure": {"cell": {"a": 14.533, "b": 4.013, "c": 7.617, "beta": 110.18}, "sites": [["K", "4i", 0.1378, 0, 0.566], ["Cu", "4i", 0.3185, 0, 0.012], ["Th", "2a", 0, 0, 0], ["S", "4i", 0.2028, 0, 0.1728], ["S", "4i", 0.4767, 0, 0.2376]], "relaxed_in": "r²SCAN", "starting_structure": "a measured one from the Crystallography Open Database"}, "values": {"electron_mass_mₑ": 1.0, "electron_masses_by_direction_mₑ": {"along c": 0.68, "along b": 0.72, "normal to the bc plane": 20}, "electron_density_of_states_mass_mₑ": 1.7, "effective_density_of_conduction_states_at_300_K_per_cm3": 5.6e+19, "conduction_bottom_at": "Γ", "distance_to_the_next_conduction_band_eV": 0.89, "hole_mass_mₑ": 1.3, "hole_masses_by_direction_mₑ": {"along b": 0.49, "along a": 4.5, "normal to the ab plane": "over 50"}, "hole_density_of_states_mass_mₑ": 3.2, "effective_density_of_valence_states_at_300_K_per_cm3": 1.5e+20, "valence_top_at": "Γ", "distance_to_the_next_valence_band_eV": 0.28}, "ground_state": {"method": "r²SCAN", "program": "dft", "energy_above_hull_meV_per_atom": 1, "magnetic_order": "none"}, "notes_on_the_results": {"notes": ["Holes, whose edge lies at Γ: 0.49 mₑ along b, 4.45 along a and 160 normal to the ab plane, with a harmonic mean of 1.31. Their density-of-states mass, with all bands and valleys, is 3.23 mₑ. At the edge's own wavevector, the next band lies 0.38 eV lower. Among the states within 0.1 eV of the edge, that vertical distance falls to about 0.28 eV."]}, "run_times": {"this_property": ["r²SCAN single point with band energies (9 atoms, 48 k-points, bands at 86 k-points): 21 s on 4 vCPUs (Intel Xeon).", "r²SCAN single point with band energies, 4 runs (9 atoms, 48 k-points): from 9 s (bands at 320 k-points) to 13 s (bands at 216 k-points) on 16 vCPUs (AMD EPYC), summing to 46 s.", "BoltzTraP2, band interpolation and Boltzmann transport (9 atoms, 3 bands, 530 irreducible k-points): 5 s on 4 vCPUs (AMD EPYC).", "Together these used 14 vCPU-minutes."]}}